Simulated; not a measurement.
{"formula": "SrCu2O3", "space_group": "Cmmm", "property": "shifts of the vibrations at Γ with pressure", "method": {"name": "harmonic modes at Γ, from force constants by displacements in r²SCAN, in cells with 2% less and more volume, with the shape and atoms relaxed, in the same magnetic order", "program": "The DFT code, with our own scripts for the modes and their slopes", "known_error": "We haven't tested a magnet's slopes against measurement, but in 14 insulators without moments, half of 62 measured slopes, all under 10 cm⁻¹ per GPa, were met within 0.4."}, "notes": ["A Grüneisen parameter is −d ln ν/d ln V, and a slope is that times the frequency over the bulk modulus, both at zero pressure and 0 K.", "In our tests, two codes' Grüneisen parameters differed by up to 0.15 for lines above 170 cm⁻¹, and mostly by up to 0.4 for those from 90 to 150, and none under 90 was compared. For a line near 90 cm⁻¹ that pressure softens fast, they were −5.9 and −4.4.", "Polar modes are taken at their transverse frequencies.", "The magnetic order lowers the symmetry, and so splits some lines. Their means are given.", "The remaining notes are on the crystal's structure and ground state.", "The measured crystal that matches it was made under high pressure, and may be only metastable at normal pressure.", "r²SCAN can choose the wrong magnetic order, or give one to a crystal that really has none."], "caution": "The crystal's structure or ground state is in some doubt; see the notes after the results.", "values": {"highest_mode_slope_cm-1_per_GPa": 4.0, "highest_mode_gruneisen_parameter": 0.59, "least_gruneisen_parameter_of_modes_from_50_cm-1": -0.5, "modes": [{"frequency_cm-1": 123, "symmetry": "B1u", "allowed_in": "infrared", "gruneisen_parameter": 2.5, "slope_cm-1_per_GPa": 3.5, "kinetic_energy_and_motion": "O 39%, Sr 39%, Cu 22%"}, {"frequency_cm-1": 135, "symmetry": "B3g", "allowed_in": "Raman", "gruneisen_parameter": -0.5, "slope_cm-1_per_GPa": -0.8, "kinetic_energy_and_motion": "Cu 94%"}, {"frequency_cm-1": 150, "symmetry": "B3u", "allowed_in": "infrared", "gruneisen_parameter": 1.5, "slope_cm-1_per_GPa": 2.5, "kinetic_energy_and_motion": "Sr 65%, Cu 29%"}, {"frequency_cm-1": 165, "symmetry": "B1u", "allowed_in": "infrared", "gruneisen_parameter": 4.0, "slope_cm-1_per_GPa": 7.3, "kinetic_energy_and_motion": "O 63%, Sr 26%"}, {"frequency_cm-1": 169, "symmetry": "B2u", "allowed_in": "infrared", "gruneisen_parameter": 2.1, "slope_cm-1_per_GPa": 4.0, "kinetic_energy_and_motion": "Sr 67%, Cu 25%"}, {"frequency_cm-1": 209, "symmetry": "B3g", "allowed_in": "Raman", "gruneisen_parameter": 0.7, "slope_cm-1_per_GPa": 1.6, "kinetic_energy_and_motion": "O 94%"}, {"frequency_cm-1": 225, "symmetry": "B1g", "allowed_in": "Raman", "gruneisen_parameter": 0.39, "slope_cm-1_per_GPa": 1.0, "kinetic_energy_and_motion": "Cu 91%"}, {"frequency_cm-1": 272, "symmetry": "B1u", "allowed_in": "infrared", "gruneisen_parameter": 0.5, "slope_cm-1_per_GPa": 1.5, "kinetic_energy_and_motion": "O 80%, Cu 18%"}, {"frequency_cm-1": 307, "symmetry": "B3u", "allowed_in": "infrared", "gruneisen_parameter": 1.83, "slope_cm-1_per_GPa": 6.3, "kinetic_energy_and_motion": "O 93%"}, {"frequency_cm-1": 309, "symmetry": "Ag", "allowed_in": "Raman", "gruneisen_parameter": 0.52, "slope_cm-1_per_GPa": 1.8, "kinetic_energy_and_motion": "Cu 92%"}, {"frequency_cm-1": 499, "symmetry": "B3u", "allowed_in": "infrared", "gruneisen_parameter": 1.27, "slope_cm-1_per_GPa": 7.1, "kinetic_energy_and_motion": "O 82%, Cu 18%; stretches Cu–O"}, {"frequency_cm-1": 526, "symmetry": "B2u", "allowed_in": "infrared", "gruneisen_parameter": 0.73, "slope_cm-1_per_GPa": 4.2, "kinetic_energy_and_motion": "O 82%, Cu 18%; stretches Cu–O"}, {"frequency_cm-1": 542, "symmetry": "Ag", "allowed_in": "Raman", "gruneisen_parameter": 0.85, "slope_cm-1_per_GPa": 5.1, "kinetic_energy_and_motion": "O 92%; stretches Cu–O"}, {"frequency_cm-1": 550, "symmetry": "B1g", "allowed_in": "Raman", "gruneisen_parameter": 1.07, "slope_cm-1_per_GPa": 6.6, "kinetic_energy_and_motion": "O 91%; stretches Cu–O"}, {"frequency_cm-1": 601, "symmetry": "B2u", "allowed_in": "infrared", "gruneisen_parameter": 0.59, "slope_cm-1_per_GPa": 4.0, "kinetic_energy_and_motion": "O 91%; stretches Cu–O"}], "bulk_modulus_GPa": 90, "percent_change_of_axes_for_1_percent_of_volume": {"a": 0.18, "b": 0.11, "c": 0.71}}, "structure": {"cell": {"a": 3.919, "b": 11.526, "c": 3.505}, "sites": [["Sr", "2a", 0, 0, 0], ["Cu", "4j", 0, 0.3347, 0.5], ["O", "2c", 0.5, 0, 0.5], ["O", "4j", 0, 0.1703, 0.5]], "relaxed_in": "r²SCAN", "starting_structure": "a calculated one from the Materials Project"}, "ground_state": {"method": "r²SCAN", "program": "dft", "energy_above_hull_meV_per_atom": 8, "magnetic_order": "antiferromagnetic"}, "notes_on_the_results": {"notes": ["A separate calculation of its harmonic spectrum, by frozen waves, found no imaginary mode at its own wavevectors.", "The remaining notes are on the crystal's structure and ground state.", "The crystal's relaxation began in space group Pmmn with 12 atoms in the primitive cell, and ended within 0.03 Å of the higher symmetry of space group Cmmm.", "Without a U, the gap in r²SCAN of a compound with moments on an open d shell can be several times too narrow."]}, "run_times": {"this_property": ["r²SCAN relaxation in a fixed cell, 7 runs (24 atoms, 112 k-points, spin-polarised): from 22 s (1 step) to 43 s (4 steps) on 16 vCPUs (AMD EPYC), summing to 3.6 min.", "r²SCAN finite-difference Γ-point phonons with their ground state, 3 runs (24 atoms, 72 k-points, spin-polarised): 5.4 to 6.8 min each on 16 vCPUs (AMD EPYC), summing to 19 min.", "Together these used 5.9 vCPU-hours."]}}